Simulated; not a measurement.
{"formula": "SbO2F", "space_group": "Cc", "property": "dielectric response", "method": {"name": "r²SCAN perturbation theory, at 0 K", "program": "dft", "known_error": "In our tests against measurements, in r²SCAN, electronic permittivities of main-group and closed-shell compounds were typically 4% too high (65 crystals), and static ones under 20 were 4% off (85, mostly measured at room temperature)."}, "notes": ["The indices and the reflectance, at normal incidence, hold well below the gap and above the vibrations, and the polarisability is by Clausius and Mossotti's relation. A single permittivity is a mean over directions, and the single index and the reflectance follow from the mean electronic permittivity. The principal indices are listed lowest first, and the birefringence is their spread.", "Tensors have x along a and y in the plane of a and b, and a Born tensor is that of the atom at its site's listed position, with a row for each direction of the field. An element's sites are numbered in the structure's order.", "The listed frequencies are harmonic, at Γ and transverse, with each degenerate set given once. Stability away from Γ wasn't calculated.", "The static permittivity is for a cell that keeps its shape, so it leaves out any part from a piezoelectric strain.", "The values leave out spin–orbit coupling.", "The remaining notes are on the crystal's structure and ground state.", "The gap in r²SCAN is typically 20 to 30% too narrow, by our tests."], "caution": "The crystal's structure or ground state is in some doubt; see the notes after the results.", "values": {"static_permittivity": 11.7, "electronic_permittivity": 3.59, "ionic_permittivity": 8.07, "refractive_index": 1.9, "principal_refractive_indices": [1.851, 1.858, 1.975], "birefringence": 0.123, "reflectance_below_the_gap": 0.096, "electronic_polarisability_Å3_per_formula_unit": 5.55, "static_permittivity_tensor": [[10.1, 0, -2.3], [0, 12.1, 0], [-2.3, 0, 12.8]], "electronic_permittivity_tensor": [[3.62, 0, 0.22], [0, 3.43, 0], [0.22, 0, 3.73]], "born_charges_e": [{"site": "Sb", "mean": 4.93, "tensor": [[4.91, 1.04, 0.08], [-1.06, 4.71, -0.14], [0.06, 0.12, 5.18]]}, {"site": "O1", "mean": -1.81, "tensor": [[-1.6, 0.57, 0.51], [0.48, -1.8, -0.77], [0.53, -0.83, -2.04]]}, {"site": "O2", "mean": -1.73, "tensor": [[-2.17, -0.13, -0.87], [-0.39, -1.16, -0.31], [-0.86, -0.11, -1.86]]}, {"site": "F", "mean": -1.39, "tensor": [[-1.15, -0.41, 0.28], [-0.5, -1.75, 0.79], [0.26, 0.65, -1.28]]}], "infrared_active_frequencies_cm-1": [169, 187, 196, 198, 208, 211, 240, 258, 276, 319, 342, 351, 363, 398, 452, 456, 459, 733, 795, 825, 894], "permittivity_that_each_adds": [1.95, 1.28, 0.53, 0.72, 0.28, 0.79, 1.02, 0.01, 0.06, 0.01, 0.1, 0.15, 0.19, 0.11, 0.1, 0.06, 0.02, 0.13, 0.26, 0.27, 0.03], "other_optical_frequencies_cm-1": [], "highest_polar_longitudinal_frequency_cm-1": 919}, "structure": {"cell": {"a": 8.618, "b": 5.17, "c": 5.468, "beta": 124.58}, "sites": [["Sb", "4a", 0, 0.2185, 0], ["O", "4a", 0.0665, 0.0781, 0.7489], ["O", "4a", 0.2403, 0.3804, 0.2622], ["F", "4a", 0.4315, 0.0559, 0.7495]], "relaxed_in": "r²SCAN", "starting_structure": "a calculated one from the Materials Project"}, "ground_state": {"method": "r²SCAN", "program": "dft", "energy_above_hull_meV_per_atom": 24, "magnetic_order": "none"}, "notes_on_the_results": {"notes": ["Of the 8.07 that the ions add to the mean permittivity, 1.95 comes from the vibration at 169 cm⁻¹ (kinetic energy 56% O, 31% F and 13% Sb), 1.28 from that at 187 cm⁻¹ (64% O, 19% F and 18% Sb) and 1.02 from that at 240 cm⁻¹ (42% Sb, 36% O and 22% F). The polar vibrations' mean frequency, weighted by what each adds and taken over inverse squares, is 208 cm⁻¹.", "The lowest optical vibration's kinetic energy is 56% O, 31% F and 13% Sb, and the highest one's 98% O.", "The remaining notes are on the crystal's structure and ground state.", "The crystal lies 24 meV per atom above another structure of this formula, one from our own calculations in space group P2_1/c, whose strongest bonds, judged by their lengths, form layers."]}, "run_times": {"this_property": ["r²SCAN DFPT Γ-point phonons, permittivity and Born charges with their ground state (8 atoms, 144 k-points, further k-points of its own for the field's response): 36 s on 16 vCPUs (Intel Xeon)."]}}